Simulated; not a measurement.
{"property": "hyperfine couplings of a paramagnetic defect, as ESR and ENDOR would see them", "host": "zinc-blende GaP", "formula": "GaP", "defect": "S on a site of P next to S on a site of P", "symbol": "S_P–S_P", "charge": 1, "spin_S": "1/2", "method": "Every coupling is calculated by DFT, and not measured, in the plane-wave PAW program VASP 6.6.1 (a patched build), with the tensors as in Szász, Hornos, Marsman and Gali (Phys. Rev. B 88, 075202). Each is under its method's name: the screened hybrid HSE06; DD-PBE0, an unscreened hybrid with a share of 1/ε∞ = 0.107 of exact exchange (with ε∞ from r²SCAN in our DFT code); the meta-GGA r²SCAN; or the GGA PBEsol. With less exact exchange a trapped carrier tends to spread further. The cell has 216 sites, on r²SCAN's lattice from our DFT code, with one mean-value k-point, a cutoff of 280 eV and the PAW files Ga_GW, P_GW and S_GW. The starting structure and the spin came from an earlier search over sites, shapes and spins, in r²SCAN and HSE06 in our DFT code. HSE06 relaxed it at that spin, aiming at forces under 0.05 eV/Å. Each method was then made self-consistent at that one structure and spin, from HSE06's orbitals. To show the one k-point's error, which is probably smaller in the hybrids, PBEsol was also run on a 2×2×2 Monkhorst–Pack mesh. It leaves out the frozen core's polarisation at Ga, P and S. No quadrupole coupling is given for Ga, as the field gradient there depends too much on the PAW file or on spin–orbit coupling. The calculation is scalar-relativistic, with no spin–orbit coupling, and so has no g shift and no orbital term. It has no vibrations either. Nuclear spins, moments and abundances are from EasySpin's table, after Stone (IAEA INDC(NDS)-0658 and 0650).", "lab_check": "For nuclei other than transition-metal guests' own, the method passed its check against 73 measured couplings of 45 centres: HSE06's median error in a coupling's size was 7%, with 65 within 30%. DD-PBE0's was 7%, r²SCAN's 10% and PBEsol's 19%. HSE06's median error in 16 measured quadrupole couplings' sizes was 8%, and 58 of 71 centres had the point group of their source's model. Signs weren't checked, and many of the measured values were read from abstracts or from others' tables. Another 8 measured centres have no finished calculation.", "known_error": "In tests in HSE06 on a few centres, the largest coupling of the atom with the most spin changed by up to 7% in a cell twice as large (5 centres, in SiC, AlN, Si₃N₄ and HfO₂), by up to 3% with a higher cutoff and finer grids (9 centres), and by under 1% when relaxed further (10). In the first two of those tests, weaker couplings changed by up to 11% and 6%. All of those were at the Γ point. For five more centres in smaller cells of InGaZnO₄, In₂O₃ and ZnO, three of them at a mean-value point, the higher cutoff and finer grids changed none by over 4%. In narrower gaps the spin reaches further, and the errors are larger: for Se⁺ in Si, in PBEsol, 512 sites on a mesh changed the nearest Si's coupling by about 20%, and a weaker one by over a factor of two. Each PAW file was tested on a few small radicals or free ions, against all-electron X2C in PySCF in the same functional, with the coupling's operator by our own code. Each isotope below has VASP's error in a for the worst test with s-like spin, and for the worst with pure p or d spin, whose a comes from polarisation alone, where there was such a test. Those errors are percentages of the all-electron HSE06 value, and a positive one lies on the side away from zero. With p or d spin, much of r²SCAN's and PBEsol's difference from HSE06 in a is this error in the core's treatment, so b and the atoms' spins compare the functionals more fairly. The field gradients weren't tested in that way. Quadrupole couplings of B, Zn, Ga, Ge and In may be somewhat off. Searching 61 defects again, with three times the random moves, found a lower state at 7 of their 183 stable charges (4%).", "definitions": "Couplings are for H = S·A·I, with the state's whole spin S, and include the sign of the isotope's magnetic moment. The isotropic part a is the contact term. The axial part b is half of the dipolar principal value of largest size, so an axial tensor has a + 2b along its axis and a − b across it. At g = 2, 28.0 MHz splits a line by 1 mT. Vzz is the electric field gradient's principal value of largest size, and η is |Vxx − Vyy|/|Vzz|. In the methods other than HSE06, b and Vzz are from the principal values whose axes lie nearest to HSE06's. An atom's spin is the net spin, in electrons, of all the space that is nearer to it than to any other atom, so a vacancy's is shared among its neighbours. The parts by angular momentum are those within its PAW sphere, which misses much of a diffuse orbital and can take in some of a neighbour's. Places are in Å from the defect's middle. They and the axes are in the Cartesian frame of the primitive cell below. A small v is a vacancy.", "notes": ["In the search this charge was never the lowest, at any Fermi level in the gap, so it would be seen only out of equilibrium, as after light or irradiation."], "structure_in_HSE06": {"in_words": "One S lies on a 4-fold site of P, with 4 Ga at 2.38 to 2.53 Å. One S lies on a 4-fold site of P, with 4 Ga at 2.38 to 2.53 Å. Those two atoms are 4.28 Å apart.", "atoms_as_element_x_y_z_spin": ["S 0.00 1.51 1.51 0.11", "S 0.00 -1.51 -1.51 0.11", "Ga -1.46 -2.85 -2.84 0.03", "Ga -1.46 2.84 2.85 0.03", "Ga 1.34 0.00 -2.80 0.01", "Ga 1.34 2.80 0.00 0.01", "Ga 1.34 -0.01 2.80 0.01", "Ga 1.34 -2.80 0.01 0.01", "Ga -1.34 -0.03 0.03 0.32"]}, "spin_on_all_atoms_by_element": {"HSE06": {"Ga": 0.53, "P": 0.26, "S": 0.21}, "DD-PBE0": {"Ga": 0.52, "P": 0.28, "S": 0.2}, "r²SCAN": {"Ga": 0.52, "P": 0.28, "S": 0.21}, "PBEsol": {"Ga": 0.53, "P": 0.3, "S": 0.17}, "PBEsol on the mesh": {"Ga": 0.52, "P": 0.3, "S": 0.18}}, "isotopes": {"³³S": {"I": "3/2", "γ/2π_MHz/T": 3.272, "Q_barn": -0.0678, "natural_abundance_percent": 0.76, "tests_on_radicals": {"with s-like spin": {"all_electron_a_in_HSE06_MHz": 230, "VASP's_error_percent": {"HSE06": 1, "r²SCAN": -3, "PBEsol": 3}}, "with pure p spin": {"all_electron_a_in_HSE06_MHz": 34.3, "VASP's_error_percent": {"HSE06": -1, "r²SCAN": -18, "PBEsol": 18}}, "VASP's_error_in_b_in_HSE06_percent": 0}}, "⁶⁹Ga": {"I": "3/2", "γ/2π_MHz/T": 10.248, "Q_barn": 0.171, "natural_abundance_percent": 60.108, "tests_on_radicals": {"with s-like spin": {"all_electron_a_in_HSE06_MHz": 1783, "VASP's_error_percent": {"HSE06": 1, "r²SCAN": -4, "PBEsol": 1}}, "with pure p spin": {"all_electron_a_in_HSE06_MHz": -310, "VASP's_error_percent": {"HSE06": 6, "r²SCAN": 39, "PBEsol": 2}}, "VASP's_error_in_b_in_HSE06_percent": 3}}, "³¹P": {"I": "1/2", "γ/2π_MHz/T": 17.251, "natural_abundance_percent": 100.0, "tests_on_radicals": {"with s-like spin": {"all_electron_a_in_HSE06_MHz": 1159, "VASP's_error_percent": {"HSE06": 2, "r²SCAN": -4, "PBEsol": 3}}, "with pure p spin": {"all_electron_a_in_HSE06_MHz": 131, "VASP's_error_percent": {"HSE06": 14, "r²SCAN": -21, "PBEsol": 31}}, "VASP's_error_in_b_in_HSE06_percent": -1}}}, "about_the_shells": "No symmetry was imposed on the runs. The approximate point group has those of the crystal's operations that keep the nearby atoms within 0.07 Å (0.2 Å in a flexible network, if its bonds match), and the main spins and their couplings within 15%, in HSE06 or on a mesh if one was run. Spins and tensors are averaged over it, since the supercell and its k-point often have less symmetry than the defect. Where they split like nuclei by more than that, the group found is too low. A shell is the nuclei of one element that lie about as far from the defect's middle and whose principal values match within about 5% of the largest, by symmetry or by chance. Its values are their mean, and its place, neighbours and axis are those of one of them. Only the defect's own atoms, those with the most spin and the most strongly coupled are given, and none that lies nearly as close to the defect's image in the next cell. The values are for one frozen structure, whose spin can be gathered on fewer atoms than ESR finds. A real centre that hops or tunnels between like distortions shows their average, and one on another of the host's sites may differ.", "approximate_point_group": "C2v", "shells": [{"nucleus": "³³S", "count": 2, "role": "the defect's own", "place_Å": "0.00 1.51 1.51", "from_the_nearest_atom_with_the_most_spin_Å": 2.53, "neighbours": "4 Ga at 2.38 to 2.53 Å", "spin_on_each_atom": {"HSE06": 0.105, "DD-PBE0": 0.099, "r²SCAN": 0.104, "PBEsol": 0.087, "PBEsol on the mesh": 0.091}, "spin_in_its_sphere_in_HSE06": {"s": 0.022, "p": 0.04, "d": 0.006}, "isotropic_a_MHz": {"HSE06": 120, "DD-PBE0": 113, "r²SCAN": 115, "PBEsol": 103, "PBEsol on the mesh": 105}, "axial_b_MHz": {"HSE06": 6.26, "DD-PBE0": 5.9, "r²SCAN": 6.05, "PBEsol": 4.94, "PBEsol on the mesh": 5.42}, "principal_values_in_HSE06_MHz": [132, 114, 113], "axis_of_b_in_HSE06": "0.58 0.58 0.58", "quadrupole_coupling_eQVzz/h_MHz": {"HSE06": 6.29, "DD-PBE0": 5.72, "r²SCAN": 5.74, "PBEsol": 4.56, "PBEsol on the mesh": 4.75}, "η_in_HSE06": 0.04}, {"nucleus": "⁶⁹Ga", "count": 1, "role": "the one with the most spin in HSE06", "place_Å": "-1.34 -0.03 0.03", "neighbours": "2 P at 2.39 to 2.40 Å and 2 S at 2.53 Å", "spin_on_each_atom": {"HSE06": 0.322, "DD-PBE0": 0.293, "r²SCAN": 0.305, "PBEsol": 0.246, "PBEsol on the mesh": 0.254}, "spin_in_its_sphere_in_HSE06": {"s": 0.22, "p": 0.083, "d": -0.001}, "isotropic_a_MHz": {"HSE06": 3665, "DD-PBE0": 3320, "r²SCAN": 3413, "PBEsol": 2665, "PBEsol on the mesh": 2829}, "axial_b_MHz": {"HSE06": 34.9, "DD-PBE0": 31.2, "r²SCAN": 34.9, "PBEsol": 26.5, "PBEsol on the mesh": 25.9}, "principal_values_in_HSE06_MHz": [3735, 3635, 3625], "axis_of_b_in_HSE06": "1.00 0.00 0.00"}, {"nucleus": "³¹P", "count": 2, "place_Å": "-2.80 -1.37 1.37", "from_the_nearest_atom_with_the_most_spin_Å": 2.39, "neighbours": "4 Ga at 2.35 to 2.39 Å", "spin_on_each_atom": {"HSE06": 0.067, "DD-PBE0": 0.065, "r²SCAN": 0.065, "PBEsol": 0.056, "PBEsol on the mesh": 0.059}, "spin_in_its_sphere_in_HSE06": {"s": 0.006, "p": 0.028, "d": 0.003}, "isotropic_a_MHz": {"HSE06": 137, "DD-PBE0": 124, "r²SCAN": 123, "PBEsol": 92.7, "PBEsol on the mesh": 109}, "axial_b_MHz": {"HSE06": 18.1, "DD-PBE0": 17.7, "r²SCAN": 17.0, "PBEsol": 15.2, "PBEsol on the mesh": 15.5}, "principal_values_in_HSE06_MHz": [173, 120, 118], "axis_of_b_in_HSE06": "0.61 0.56 -0.56"}, {"nucleus": "³¹P", "count": 2, "place_Å": "-0.04 -4.15 -4.14", "from_the_nearest_atom_with_the_most_spin_Å": 6.0, "neighbours": "4 Ga at 2.32 to 2.36 Å", "spin_on_each_atom": {"HSE06": 0.016, "DD-PBE0": 0.017, "r²SCAN": 0.017, "PBEsol": 0.017, "PBEsol on the mesh": 0.016}, "spin_in_its_sphere_in_HSE06": {"s": 0.003, "p": 0.003, "d": 0.001}, "isotropic_a_MHz": {"PBEsol": 65.5, "PBEsol on the mesh": 49.7}, "axial_b_MHz": {"HSE06": 2.99, "DD-PBE0": 2.94, "r²SCAN": 2.97, "PBEsol": 2.57, "PBEsol on the mesh": 2.83}, "principal_values_in_HSE06_MHz": [64.9, 57.1, 54.9], "axis_of_b_in_HSE06": "0.72 -0.49 -0.49"}, {"nucleus": "³¹P", "count": 4, "place_Å": "-5.51 -4.10 1.36", "from_the_nearest_atom_with_the_most_spin_Å": 5.97, "neighbours": "4 Ga at 2.36 Å", "spin_on_each_atom": {"HSE06": 0.009, "DD-PBE0": 0.009, "r²SCAN": 0.009, "PBEsol": 0.009, "PBEsol on the mesh": 0.01}, "spin_in_its_sphere_in_HSE06": {"s": 0.002, "p": 0.003}, "isotropic_a_MHz": {"HSE06": 38.9, "DD-PBE0": 41.8, "r²SCAN": 41.1, "PBEsol": 44.3, "PBEsol on the mesh": 47.7}, "axial_b_MHz": {"HSE06": 2.3, "DD-PBE0": 2.3, "r²SCAN": 2.26, "PBEsol": 2.02, "PBEsol on the mesh": 2.1}, "principal_values_in_HSE06_MHz": [43.5, 37.1, 36.2], "axis_of_b_in_HSE06": "-0.54 -0.57 0.62"}, {"nucleus": "³¹P", "count": 2, "caution": "Some of these results are doubtful; see the notes after them.", "place_Å": "-0.05 -6.83 -6.82", "from_the_nearest_atom_with_the_most_spin_Å": 9.75, "neighbours": "4 Ga at 2.35 to 2.36 Å", "spin_on_each_atom": {"HSE06": 0.006, "DD-PBE0": 0.007, "r²SCAN": 0.007, "PBEsol": 0.008, "PBEsol on the mesh": 0.007}, "spin_in_its_sphere_in_HSE06": {"s": 0.001, "p": 0.001}, "isotropic_a_MHz": {"HSE06": 31.7, "DD-PBE0": 38.2, "r²SCAN": 36.9, "PBEsol": 49.1, "PBEsol on the mesh": 30.2}, "axial_b_MHz": {"HSE06": 0.93, "DD-PBE0": 1.02, "r²SCAN": 1.05, "PBEsol": 1.07, "PBEsol on the mesh": 1.19}, "principal_values_in_HSE06_MHz": [33.6, 31.5, 30.1], "axis_of_b_in_HSE06": "0.93 -0.26 -0.26", "notes_on_the_results": {"caution": ["Between the one k-point and the mesh, PBEsol differs by over a third in this shell's largest hyperfine coupling, so every method is rough there."]}}, {"nucleus": "³¹P", "count": 4, "place_Å": "5.39 -1.37 -6.82", "from_the_nearest_atom_with_the_most_spin_Å": 9.7, "neighbours": "4 Ga at 2.35 to 2.36 Å", "spin_on_each_atom": {"HSE06": 0.001, "DD-PBE0": 0.002, "r²SCAN": 0.002, "PBEsol": 0.003, "PBEsol on the mesh": 0.003}, "isotropic_a_MHz": {"HSE06": 7.09, "DD-PBE0": 9.44, "r²SCAN": 8.59, "PBEsol": 13.8, "PBEsol on the mesh": 14.9}, "axial_b_MHz": {"HSE06": 0.18, "DD-PBE0": 0.22, "r²SCAN": 0.2, "PBEsol": 0.27, "PBEsol on the mesh": 0.29}, "principal_values_in_HSE06_MHz": [7.45, 7.07, 6.75]}], "agreement_between_methods": {"about": "Each is against HSE06. The overlap is 1 − Σ|s − s′|/Σ(|s| + |s′|) over all atoms, and is 1 where their spins are the same. The counts and the mean are over the shells above that have a principal value of 5 MHz or more in HSE06, and the mean is of the changes' sizes, in the principal value whose axis lies nearest to that of HSE06's largest.", "DD-PBE0": {"overlap_of_the_atoms'_spins": 0.95, "shells_with_the_same_sign_of_a": "7 of 7", "same_strongest_shell": true, "mean_change_in_the_largest_principal_value_percent": 12}, "r²SCAN": {"overlap_of_the_atoms'_spins": 0.97, "shells_with_the_same_sign_of_a": "7 of 7", "same_strongest_shell": true, "mean_change_in_the_largest_principal_value_percent": 10}, "PBEsol": {"overlap_of_the_atoms'_spins": 0.87, "shells_with_the_same_sign_of_a": "7 of 7", "same_strongest_shell": true, "mean_change_in_the_largest_principal_value_percent": 34}}, "host_crystal": {"space_group": "F-43m", "primitive_cell_Å": ["2.7260 -2.7260 0.0000", "-2.7260 0.0000 -2.7260", "2.7260 2.7260 0.0000"], "supercell_matrix": [[-3, -6, -3], [-3, 0, 3], [-3, 0, -3]], "nearest_image_Å": 16.4}, "run_times": ["a rough start in PBEsol or PBEsol+U, an HSE06 relaxation, and the couplings in HSE06 and then in the three other methods, and in PBEsol on a mesh, in VASP (216 atoms): 4,944 s on 32 vCPUs (AMD EPYC)."]}